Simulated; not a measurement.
{"formula": "Rb3SmDy2S6", "space_group": "C2/m", "property": "electric field gradients and quadrupole couplings", "method": {"name": "r²SCAN+rVV10", "program": "our DFT code", "known_error": "In our tests on 74 crystals, 83 quadrupole couplings of various elements lay typically 10% from the measured ones, and within 25% four times in five, though small ones can be far off."}, "notes": ["The gradients are for atoms at rest. Vzz is the tensor's principal value of largest size. A coupling is the size of eQVzz/h, for the isotope's tabulated quadrupole moment Q (Stone, IAEA, INDC(NDS)-0833, 2021). A site's number counts its element's sites in the structure's order.", "Any hyperfine field from the 4f moments of Sm and Dy is left out.", "The remaining notes are on the crystal's structure and ground state.", "Sm and Dy are calculated as trivalent, with their 4f electrons held in the core, so those moments and levels are left out. Their PAW files are pslibrary's, regenerated with an added f projector that was set by agreement with VASP.", "Sm's empty 4f level may really lie below the conduction band, and narrow the gap.", "The gap in r²SCAN+rVV10 is usually too narrow, unless a real 4f level lies inside it."], "values": {"sites": {"Rb1": {"Vzz_1e21_V_per_m2": -6.7, "asymmetry": 0.01, "Vzz_axis": "at 41° to its shortest bond (to S)", "isotope": "87Rb", "quadrupole_coupling_size_MHz": 21.6, "highest_NQR_line_MHz": 10.8}, "Rb2": {"Vzz_1e21_V_per_m2": -6.67, "asymmetry": 0.0, "Vzz_axis": "at 44° to its shortest bond (to S)", "isotope": "87Rb", "quadrupole_coupling_size_MHz": 21.5, "highest_NQR_line_MHz": 10.8}, "Sm": {"Vzz_1e21_V_per_m2": null}, "Dy": {"Vzz_1e21_V_per_m2": null}, "S1": {"Vzz_1e21_V_per_m2": -0.28, "asymmetry": 0.48, "isotope": "33S", "quadrupole_coupling_size_MHz": 0.476, "highest_NQR_line_MHz": 0.247}, "S2": {"Vzz_1e21_V_per_m2": -0.28, "asymmetry": 0.4, "isotope": "33S", "quadrupole_coupling_size_MHz": 0.467, "highest_NQR_line_MHz": 0.24}}}, "structure": {"cell": {"a": 7.046, "b": 12.204, "c": 7.969, "beta": 107.15}, "sites": [["Rb", "2a", 0, 0, 0], ["Rb", "4g", 0, 0.3344, 0], ["Sm", "2d", 0, 0.5, 0.5], ["Dy", "4h", 0, 0.1668, 0.5], ["S", "4i", 0.2261, 0, 0.6947], ["S", "8j", 0.2345, 0.3306, 0.6951]], "relaxed_in": "r²SCAN+rVV10", "starting_structure": "a calculated one from the Alexandria database"}, "ground_state": {"method": "r²SCAN+rVV10", "program": "our DFT code", "energy_above_hull_meV_per_atom": 1, "magnetic_order_without_4f_moments": "none"}, "notes_on_the_results": {"notes": ["In 10²¹ V/m², Vzz comes out as +5.25 (asymmetry 0.02) at Sm and +4.03 (asymmetry 0.02) at Dy. That isn't given as a value, since the 4f electrons are frozen as a round shell, which leaves out their own gradient."]}, "run_times": {"this_property": ["Our DFT code, r²SCAN+rVV10 single point with electric field gradients (12 atoms, 108 k-points): 11 s on 16 vCPUs (Intel Xeon)."]}}